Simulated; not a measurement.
{"material": "amorphous Nb₆₀Hf₃₃Te₇ oxide", "nominal_atomic_percent": {"Hf": 10.0, "Nb": 18.18, "O": 69.7, "Te": 2.12}, "how_its_cells_were_made": "The learned potential PET-MAD-S 1.6 cooled 6 melts of about 99 atoms (starting temperature 3600 to 4400 K) at 80 to 97 K/ps, with its pressure corrected to DFT's, to 45% of their starting temperature, and then to 300 K in a few ps. VASP, in r²SCAN+rVV10 without spin, then relaxed each glass's atoms and volume at 0 K. Springs kept the hot anions from pairing. So fast a quench leaves more disorder than a real glass has, and the composition may really crystallise or unmix.", "cell": "Number 1 of 6. One cell's values scatter about the glass's.", "atoms_in_the_cell": {"Hf": 10, "Nb": 18, "O": 69, "Te": 2}, "structure": {"method": "A learned potential's quench, last relaxed in r²SCAN+rVV10 by our DFT code.", "cubic_cell_side_angstrom": 11.132, "positions_angstrom": {"Hf": [[7.93, 1.85, 3.31], [8.02, 3.95, 9.51], [0.67, 6.28, 7.76], [10.93, 9.86, 10.74], [4.62, 2.19, 9.14], [4.83, 8.37, 6.38], [8.22, 9.41, 6.07], [3.51, 5.55, 1.01], [1.7, 1.77, 4.11], [0.95, 7.72, 1.94]], "Nb": [[5.58, 9.64, 9.57], [10.44, 6.02, 10.79], [8.32, 7.75, 8.95], [1.79, 3.61, 10.04], [6.12, 3.37, 1.12], [0.89, 9.22, 5.65], [0.5, 1.03, 8.0], [2.92, 8.17, 9.96], [9.61, 5.18, 3.21], [5.62, 5.91, 9.0], [7.86, 0.83, 11.06], [6.81, 10.04, 3.3], [2.08, 5.41, 4.48], [7.04, 6.86, 1.04], [10.34, 10.27, 3.44], [9.95, 3.53, 6.01], [7.7, 1.74, 7.16], [3.36, 0.09, 6.55]], "O": [[2.84, 9.3, 6.05], [3.33, 1.07, 5.01], [9.16, 5.03, 5.05], [7.96, 2.34, 1.1], [9.24, 9.07, 9.78], [4.84, 0.16, 9.26], [2.48, 7.3, 0.56], [8.73, 6.85, 11.03], [2.44, 9.07, 2.56], [10.79, 6.04, 1.69], [8.84, 7.9, 7.1], [9.32, 3.46, 2.9], [9.49, 0.15, 0.11], [1.28, 11.11, 6.53], [6.49, 8.75, 5.24], [0.34, 5.31, 4.02], [0.51, 8.23, 4.07], [5.0, 10.41, 6.64], [4.45, 9.04, 10.96], [9.62, 4.32, 10.61], [9.64, 0.72, 3.01], [0.17, 7.83, 11.1], [6.84, 8.49, 1.88], [5.41, 6.14, 1.62], [5.84, 4.0, 9.04], [1.79, 9.58, 10.03], [8.26, 2.37, 5.37], [8.15, 6.09, 2.44], [4.05, 7.54, 4.63], [6.47, 7.46, 10.18], [5.8, 2.02, 10.9], [2.56, 3.66, 4.47], [4.33, 3.72, 1.21], [2.25, 1.79, 2.23], [5.9, 1.92, 7.45], [3.24, 3.76, 8.93], [2.18, 7.04, 8.72], [6.98, 4.76, 0.12], [5.16, 6.51, 7.33], [0.91, 0.3, 0.5], [10.17, 1.73, 7.14], [4.19, 6.07, 10.25], [4.87, 9.96, 3.37], [7.12, 0.28, 4.51], [0.91, 10.96, 3.97], [3.0, 1.92, 10.65], [0.56, 2.34, 9.4], [1.91, 4.36, 0.6], [4.18, 8.66, 8.47], [0.05, 2.62, 4.91], [2.02, 6.12, 6.16], [0.38, 8.16, 7.0], [8.59, 9.3, 3.84], [2.57, 6.26, 2.77], [10.93, 10.81, 8.89], [2.85, 1.3, 7.95], [8.06, 11.08, 7.16], [0.0, 4.49, 7.03], [6.97, 10.35, 10.66], [10.2, 10.01, 5.5], [7.98, 1.84, 9.34], [8.53, 3.56, 7.57], [10.11, 6.69, 8.94], [0.77, 5.18, 9.58], [6.36, 3.04, 2.96], [7.16, 0.19, 1.98], [6.8, 8.88, 8.12], [7.6, 5.8, 8.73], [10.8, 9.37, 1.8]], "Te": [[4.11, 8.28, 2.87], [2.69, 0.59, 0.85]]}}, "density": {"method": "The volume that VASP's r²SCAN+rVV10 gave after the learned potential's quench.", "known_error": "It was 4% from the measured density (root mean square) in 45 oxide glasses and dense films.", "g_per_cm3": 5.8}, "thermal_conductivity": {"method": "Calculated by the harmonic theory of Allen and Feldman, in r²SCAN+rVV10 without spin, by our plane-wave PAW DFT code. That relaxed the cell's atoms again at its volume, to 0.003 eV/Å, and found its force constants by perturbation theory, at 500 eV and Γ. They were interpolated to 4×4×4 wavevectors, with the long-ranged forces of the Born charges. A mode's diffusivity sums its couplings to the others by the heat flux, and we gave that sum's delta function a Gaussian's standard deviation of 1.1 meV, which is four spacings of the lower half of the modes. The modes have Bose–Einstein statistics, and the structure is frozen at every temperature. Anharmonicity, the long free paths of sound waves, any electrons' heat and a film's interfaces are left out.", "known_error": "It usually reads low, and it failed its check on films. For about 55 bulk oxide glasses at room temperature, it gave a median 0.8 of the measured value, and 0.65 to 1.1 for eight in ten. About a quarter of those were measured as diffusivities, which we multiplied by our own heat capacities. For 19 oxide and nitride films the median was 0.8 too, but that range was 0.5 to 1.6, and it predicted the changes between one laboratory's films no better than assuming none. In–Zn and In–Ga–Zn oxides read 0.45 to 0.75, and no oxide of Hf or Zr could be checked. Other temperatures are nearly unchecked, and the cold values can be much lower still, as Si₃N₄'s was at 100 K.", "cautions": ["Some of these results are doubtful; see the notes after them."], "at_300_k_w_per_m_k": 0.71, "along_x_y_and_z_at_300_k_w_per_m_k": [0.709, 0.721, 0.7], "by_temperature_w_per_m_k": {"100 K": 0.37, "150 K": 0.497, "200 K": 0.589, "250 K": 0.658, "300 K": 0.71, "400 K": 0.778, "500 K": 0.818, "600 K": 0.843}, "notes_on_the_results": {"cautions": ["In this cell, some interpolated modes away from Γ are imaginary, and are left out."]}}, "dielectric_response": {"method": "Perturbation theory in r²SCAN+rVV10 by our DFT code, on a shifted 2×2×2 mesh, with the ions' part from the harmonic modes at Γ. One soft mode can dominate that part in a cell.", "known_error": "These weren't themselves checked against measurements. In 356 oxide cells both constants were a median 2% above those of a method in VASP, whose static constant erred by about 25% against measured oxides. That one was 1.6 to 1.8 times too high for five of nine films with much La or Zr, and only 0.4 to 0.6 of the four highest measured constants, those of Nb₂O₅, SrTa₂O₆, LaLuO₃ and a bismuth borate.", "electronic_dielectric_constant": 4.39, "static_dielectric_constant": 19.5, "mean_born_charges_e": {"Hf": 5.67, "Nb": 5.74, "O": -2.43, "Te": 3.86}}, "run_times": ["r²SCAN+rVV10 relaxation, perturbation theory with a field and Allen–Feldman sums in our DFT code (99 atoms): 756 s on 16 vCPUs (AMD EPYC)."]}